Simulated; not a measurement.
{"formula": "TiIrZn", "space_group": "P-3m1", "property": "optical response and colour of a metal", "method": {"name": "r²SCAN", "program": "dft", "known_error": "In our tests on 21 metals, its reflectance near 633 nm missed the measured one by 4 percentage points in the median, but by 19 to 28 in copper, TiN and AuAl₂, and in an earlier test by 38 in VN."}, "notes": ["The spectrum is that of independent particles, without local fields or spin–orbit coupling. The free electrons' damping isn't calculated, but taken as 0.1 eV. The transitions between bands are smeared by 0.1 eV, and their lifetimes, which would smooth peaks and dips, are left out.", "A reflectance is a flat surface's at normal incidence, and the colour is that of its mirror reflection in daylight. They and ε are means over polarisations. The film is free-standing and has that mean ε, and the sunlight is AM1.5G. The sphere is far smaller than the wavelength, and a value for a range is a mean over photon energy.", "The lowest plasmon is taken as the first energy at which ε₁ rises through zero with an ε₂ under 2, or under 5 if that zero is sharp. The strongest peak of energy loss can lie far higher. Over 8 eV ε₁ often grazes zero, so the plasmon can be many eV wide, and another zero could have counted. Its energy hasn't been tested against measurement."], "values": {"unscreened_plasma_energy_of_free_electrons_eV": 2.69, "least_unscreened_plasma_energy_over_polarisations_eV": 2.11, "polarisation_of_plasmon_and_onset": "across c", "lowest_plasmon_eV": 15.4, "interband_onset_eV": null, "reflectance_percent": {"450 nm": 49, "550 nm": 53, "633 nm": 58, "650 nm": 59}, "permittivity_at_633_nm": {"ε1": 3.7, "ε2": 27}, "interband_ε2": {"0.5 eV": 45, "0.75 eV": 41, "1 eV": 32, "1.25 eV": 30, "1.5 eV": 32, "2 eV": 26, "3 eV": 18, "5 eV": 13}, "colour_CIELAB": {"L*": 78, "a*": 2, "b*": 5, "C*": 6}, "sunlight_absorbed_by_an_opaque_piece_percent": 44, "daylight_through_a_10_nm_film_percent": 20, "width_of_hyperbolic_range_eV": 0.0, "absorption_of_a_small_sphere_in_water_um2_per_um3": {"400 to 700 nm": 12, "700 to 1350 nm": 3.4}, "mean_interband_ε2_from_800_to_2500_nm": 35}, "structure": {"cell": {"a": 4.361, "c": 5.295}, "sites": [["Ti", "2d", "1/3", "2/3", 0.1845], ["Ir", "2d", "1/3", "2/3", 0.6981], ["Zn", "1a", 0, 0, 0], ["Zn", "1b", 0, 0, 0.5]], "relaxed_in": "r²SCAN", "starting_structure": "a calculated one from the Open Quantum Materials Database"}, "ground_state": {"method": "r²SCAN", "program": "dft", "energy_above_hull_meV_per_atom": 0, "magnetic_order": "none"}, "notes_on_the_results": {"notes": ["The free electrons' plasma energy is 2.69 eV (2.9 across c and 2.1 along c). The plasmon is given for light polarised across c, where the crystal conducts best. That polarisation's ε₁ first rises through zero at 0.32 eV, but with an ε₂ of 72 that is too damped to count as a plasmon. The lowest zero that is sharp, or has little loss, is the plasmon at 15.40 eV.", "Up to 8 eV, the mean ε₂ of the transitions between bands has a local peak of 45 at 0.5 eV. For light polarised across c, the ε₂ of the transitions between bands is already over 1 at 0.3 eV, the lowest energy that is looked at, so no onset is given. A clear window, in which it stays under 1 just above the plasmon, is looked for only where the plasmon lies under 5 eV.", "At 633 nm, by axis, ε is −2.5 + 24i across c and 16 + 33i along c.", "The absorption of a small sphere of it in water has no strong, clear peak between 0.5 and 5 eV, but rises to 42 μm² per μm³ by 5 eV. The sphere's plasmon needs ε₁ near −3.5 and a small ε₂.", "From 3.37 eV to 4.54 eV, ε₁ is negative for one polarisation and positive for another, and that is the widest of several such stretches. But to count as hyperbolic it has to be larger in size than ε₂ in both, and no such range is 0.05 eV wide. Within that stretch it comes nearest at 4.17 eV, where ε is 2.7 + 14i across c and −2.8 + 15i along c."]}, "run_times": {"this_property": ["r²SCAN single point with independent-particle optics (6 atoms, 800 k-points, 48 empty bands): 28 min on 4 vCPUs (AMD EPYC)."]}}